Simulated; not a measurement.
{"formula": "K2LiIrF6", "space_group": "Fm-3m", "property": "band gap under pressure", "method": {"name": "r²SCAN, from cells of slightly less and more volume with the shape and atoms relaxed, at 0 K", "program": "dft", "known_error": "In our tests of r²SCAN on nine mostly stiff crystals without moments, the gap's dE/d ln V was on average 1.0 eV from the measured one and its dE/dP 7 meV per GPa, though a soft crystal's error per GPa can be many times that."}, "notes": ["The slopes leave out spin–orbit coupling, which can change them.", "The remaining notes are on the crystal's structure and ground state.", "In our tests on compounds of Rh, Ir, Pd, Pt or Au with oxygen or a halogen, the gap in r²SCAN was typically 30 to 50% narrower than HSE06's, which may itself be too wide.", "With spin–orbit coupling a gap in r²SCAN is usually too narrow, so it needn't be nearer the real one than the gap without."], "values": {"gap_slope_with_pressure_meV_per_GPa": 25.8, "gap_slope_with_log_volume_eV": -1.46, "least_direct_gap_slope_with_log_volume_eV": -1.46, "hydrostatic_bulk_modulus_GPa": 56.5}, "structure": {"cell": {"a": 8.062}, "sites": [["K", "8c", 0.25, 0.25, 0.25], ["Li", "4a", 0, 0, 0], ["Ir", "4b", 0.5, 0.5, 0.5], ["F", "24e", 0.2503, 0, 0]], "relaxed_in": "r²SCAN", "starting_structure": "a calculated one from the Materials Project"}, "ground_state": {"method": "r²SCAN", "program": "dft", "energy_above_hull_meV_per_atom": 0, "band_gap_eV": 2.93, "band_gap_with_spin_orbit_eV": 2.66, "magnetic_order": "none"}, "notes_on_the_results": {"notes": ["With 2% less and more volume (steps of 0.02 in ln V), and the shape and atoms relaxed, the pressure changes by +1.20 and −1.06 GPa, which is a bulk modulus of 56.5 GPa.", "The r²SCAN gap changes by +30 meV when squeezed and by −28 meV when stretched, so dE/d ln V is −1.46 eV and dE/dP is 25.8 meV per GPa.", "The gap stays direct, so the least direct gap has nearly the same slope."]}, "run_times": {"this_property": ["r²SCAN relaxation in a fixed cell, 3 runs (10 atoms, 7×7×7 k-mesh): from 9 s (1 step) to 19 s (3 steps) on 4 vCPUs (Intel Xeon), summing to 41 s.", "r²SCAN single point with band energies, 3 runs (10 atoms, 4×4×4 k-mesh, bands at 24 k-points): 8 s each on 4 vCPUs (Intel Xeon), summing to 24 s.", "Together these used 4.3 vCPU-minutes."]}}